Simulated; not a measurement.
{"formula": "EuPtGe3", "space_group": "I4mm", "property": "orbital make-up of the electronic states", "method": {"name": "r²SCAN, with Löwdin's projections of the states", "program": "our DFT code", "known_error": "In our tests on 61 crystals, our DFT code and VASP agreed within 0.05 eV on a centre and 1 point on a share nine times in ten, but another choice of orbitals often changes a share by 10 to 60% of itself, and typically moves a centre by 0.1 eV, or by 0.3 for an early metal's d and 0.7 for a metal's p."}, "notes": ["Our DFT code projects the states on free atoms' orbitals, made orthogonal by Löwdin's method, and our own script averages over energy, so counts and shares are approximate.", "A shell's centre is the mean energy of the middle 80% of its filled states, over all its element's atoms, and its marks are the means around their 10% and 90% points. Its count includes its share of the bonds, so a formally empty shell has one too.", "Energies are from the Fermi level, and states are counted down to −12 eV, or −17 for Eu 5d, Ge 4s and Ge 4p. A shell may have gaps between its marks, so its centre is a mean and needn't be a level. Weight in a distant band can pull a mark far out, and the centre too.", "Densities of states are of both spins, and are converged to about 5%, except beside narrow peaks and in dips. Those at the Fermi level are averaged over about 0.1 eV, so beside a steep edge they take in its tail.", "The rest of the states lies in shells that aren't named, such as most elements' outer s, or in no orbital, as between the atoms. Most metals' empty p shells aren't projected on, so their neighbours' counts and shares take in part of that weight.", "The d shell of Eu is wide enough to take in part of the neighbours' states, so its weight in the filled states and at the Fermi level can be too high.", "These states are calculated without spin–orbit coupling, which would split Eu 4f and Pt 5d.", "The remaining notes are on the crystal's structure and ground state.", "r²SCAN puts Eu's filled 4f levels too high, which narrows the gap of a compound of divalent Eu or closes it, and its volume can be 5% too small.", "r²SCAN can choose the wrong magnetic order in a metal."], "structure": {"cell": {"a": 4.479, "c": 10.023}, "sites": [["Eu", "2a", 0, 0, 0], ["Pt", "2a", 0, 0, 0.3499], ["Ge", "2a", 0, 0, 0.594], ["Ge", "4b", 0, 0.5, 0.2408]], "relaxed_in": "r²SCAN", "starting_structure": "a measured one from the Crystallography Open Database"}, "values": {"filled_shells": {"Eu 5d": {"electrons_per_atom": 1.7, "centre_eV": -3.97, "lower_mark_eV": -10.2, "upper_mark_eV": -0.8}, "Eu 4f": {"electrons_per_atom": 6.8, "centre_eV": -0.46, "lower_mark_eV": -0.6, "upper_mark_eV": -0.3}, "Pt 5d": {"electrons_per_atom": 8.9, "centre_eV": -4.3, "lower_mark_eV": -6.1, "upper_mark_eV": -2.3}, "Ge 4s": {"electrons_per_atom": 1.4, "centre_eV": -8.71, "lower_mark_eV": -11.8, "upper_mark_eV": -2.6}, "Ge 4p": {"electrons_per_atom": 2.6, "centre_eV": -3.78, "lower_mark_eV": -8.4, "upper_mark_eV": -1.0}}, "states_at_the_fermi_level_per_eV_per_atom": 0.38, "mean_states_per_eV_per_atom_in_ranges_from_the_fermi_level": {"−1.5 to 0 eV": 1.25, "−0.3 to 0 eV": 0.52, "0 to 0.3 eV": 0.37, "0 to 1.5 eV": 0.27}, "shares_at_the_fermi_level_percent": {"Ge 4p": 41, "Eu 4f": 26, "Eu 5d": 11, "Pt 5d": 10, "Ge 4s": 7, "the rest": 5}, "states_at_the_fermi_level_per_eV_per_atom_of_its_element": {"Eu 5d": 0.2, "Eu 4f": 0.5, "Pt 5d": 0.19, "Ge 4s": 0.046, "Ge 4p": 0.27}}, "ground_state": {"method": "r²SCAN", "program": "our DFT code", "energy_above_hull_meV_per_atom": 0, "magnetic_order": "antiferromagnetic"}, "notes_on_the_results": {"notes": ["Within 1.5 eV of the Fermi level the density of states, per eV and atom and averaged over about 0.1 eV, is highest (5.50) at −0.45 eV. It stays above half of that from −0.58 to −0.33 eV. Within 1.5 eV of the Fermi level it is lowest (0.16) at +0.80 eV."]}, "run_times": {"this_property": ["Our DFT code, r²SCAN single point with density of states (10 atoms, 256 k-points, 1,575-point k-mesh for the density of states, spin-polarised): 87 s on 16 vCPUs (AMD EPYC)."]}}